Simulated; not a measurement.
{"formula": "TaPd2Pt5", "space_group": "I4/mmm", "property": "optical response and colour of a metal", "method": {"name": "r²SCAN", "program": "dft", "known_error": "In our tests on 21 metals, its reflectance near 633 nm missed the measured one by 4 percentage points in the median, but by 19 to 28 in copper, TiN and AuAl₂, and in an earlier test by 38 in VN."}, "notes": ["The spectrum is that of independent particles, without local fields or spin–orbit coupling. The free electrons' damping isn't calculated, but taken as 0.1 eV. The transitions between bands are smeared by 0.1 eV, and their lifetimes, which would smooth peaks and dips, are left out.", "A reflectance is a flat surface's at normal incidence, and the colour is that of its mirror reflection in daylight. They and ε are means over polarisations. The film is free-standing and has that mean ε, and the sunlight is AM1.5G. The sphere is far smaller than the wavelength, and a value for a range is a mean over photon energy.", "The lowest plasmon is taken as the first energy at which ε₁ rises through zero with an ε₂ under 2, or under 5 if that zero is sharp."], "values": {"unscreened_plasma_energy_of_free_electrons_eV": 3.63, "least_unscreened_plasma_energy_over_polarisations_eV": 2.76, "polarisation_of_plasmon_and_onset": "across c", "lowest_plasmon_eV": null, "interband_onset_eV": null, "reflectance_percent": {"450 nm": 59, "550 nm": 61, "633 nm": 65, "650 nm": 67}, "permittivity_at_633_nm": {"ε1": -9.1, "ε2": 27}, "interband_ε2": {"0.5 eV": 94, "0.75 eV": 76, "1 eV": 67, "1.25 eV": 53, "1.5 eV": 53, "2 eV": 26, "3 eV": 18, "5 eV": 6.7}, "plasmonic_quality_−ε1/ε2_at_633_nm": 0.34, "colour_CIELAB": {"L*": 83, "a*": 2, "b*": 2, "C*": 3}, "sunlight_absorbed_by_an_opaque_piece_percent": 33, "daylight_through_a_10_nm_film_percent": 17, "width_of_hyperbolic_range_eV": 0.0, "absorption_of_a_small_sphere_in_water_um2_per_um3": {"400 to 700 nm": 12, "700 to 1350 nm": 2.7}, "mean_interband_ε2_from_800_to_2500_nm": 66}, "structure": {"cell": {"a": 3.971, "c": 15.628}, "sites": [["Ta", "2a", 0, 0, 0], ["Pd", "4e", 0, 0, 0.2532], ["Pt", "2b", 0, 0, 0.5], ["Pt", "8g", 0, 0.5, 0.1213]], "relaxed_in": "r²SCAN", "starting_structure": "a calculated one from the Alexandria database"}, "ground_state": {"method": "r²SCAN", "program": "dft", "energy_above_hull_meV_per_atom": 0, "magnetic_order": "none"}, "notes_on_the_results": {"notes": ["The free electrons' plasma energy is 3.63 eV (4.0 across c and 2.8 along c). The plasmon is given for light polarised across c, where the crystal conducts best. That polarisation's ε₁ first rises through zero at 0.69 eV, but with an ε₂ of 82 that is too damped to count as a plasmon. That polarisation has no plasmon up to 24 eV.", "For light polarised across c, the ε₂ of the transitions between bands is already over 1 at 0.3 eV, the lowest energy that is looked at, so no onset is given.", "The absorption of a small sphere of it in water has no strong, clear peak between 0.5 and 5 eV, but rises to 77 μm² per μm³ by 5 eV. The sphere's plasmon needs ε₁ near −3.5 and a small ε₂.", "From 0.83 eV to 1.49 eV, ε₁ is negative for one polarisation and positive for another, and that is the widest of several such stretches. But to count as hyperbolic it has to be larger in size than ε₂ in both, and no such range is 0.05 eV wide. Within that stretch it comes nearest at 1.12 eV, where ε is −12 + 57i across c and 12 + 61i along c."]}, "run_times": {"this_property": ["r²SCAN single point with independent-particle optics (8 atoms, 512 k-points, 149 bands, k·p interpolation between the k-points): 96 s on 4 vCPUs (AMD EPYC)."]}}